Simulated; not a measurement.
{"formula": "Y3Cu3Sb4", "space_group": "I-43d", "property": "doping limits", "method": {"name": "r²SCAN supercells of the charged native defects, at one k-point, corrected for their size, and set against HSE06's band edges", "program": "VASP 6.6.1, with our DFT code for the band edges and the permittivity, and pydefect 0.10.1 for the correction", "known_error": "Where two crystals' limits differed by 0.75 eV or more, the one with the lower value had reached the higher measured carrier density in 26 of 26 p-type pairs, mostly against three oxides, and 36 of 47 n-type ones, and in wide gaps the limits can be too hopeful by 0.7 eV or more."}, "notes": ["A limit is the Fermi level at which the first of these native defects costs nothing, and says nothing of whether a dopant dissolves or is shallow."], "caution": "Some of these results are doubtful; see the notes after them.", "structure": {"cell": {"a": 9.569}, "sites": [["Y", "12a", 0.375, 0, 0.25], ["Cu", "12b", 0.875, 0, 0.25], ["Sb", "16c", 0.0782, 0.0782, 0.0782]], "relaxed_in": "r²SCAN", "starting_structure": "a calculated one from the Materials Project"}, "values": {"host_band_gap_eV": 0.63, "p_type_limit_above_valence_band_eV": -0.65, "n_type_limit_below_conduction_band_eV": -0.02, "growth_for_these_limits": "the only one that competing phases leave"}, "ground_state": {"method": "r²SCAN", "program": "our DFT code", "energy_above_hull_meV_per_atom": 8, "magnetic_order": "none"}, "notes_on_the_results": {"notes": ["The limits are from vacancies of Y, Cu and Sb; interstitial Y, Cu and Sb; the antisites Sb on Y, Sb on Cu, Y on Sb, Y on Cu, Cu on Sb and Cu on Y. Net charges are in brackets, with any spin. With its electrons paired, each is taken at its usual charges, or, if it has none, at growing charges of both signs, up to one that is too great for it, and beyond 4 only as far as its ions' full charges lead. Unpaired electrons are tried where one of those states has a level for them. A listed state needn't be the defect's stable one anywhere in the gap, and at a high charge may include carriers that the host traps beside it. The supercell has 60 atoms, and its images lie 9.6 Å apart. There, at one mean-value k-point, away from Γ, VASP relaxed 95 defect structures with PBEsol, and then, with r²SCAN, each defect's best at each charge that it held. A relaxation stops, often at its first step in the second functional, once it is predicted to gain under 4 meV more in the first or 8 meV in the second, and that gain is counted. One that runs out of steps may have up to 50 meV left. The size correction (after Kumagai and Oba) uses a static permittivity of 28, from our DFT code's perturbation theory with r²SCAN. That functional gives this crystal a direct gap of only 0.48 eV, so the permittivity is a rough one, from a coarse k-mesh that avoids the points of high symmetry.", "Aligned by the mean electrostatic potential, HSE06's valence-band top lies 0.18 eV below r²SCAN's, and its conduction-band bottom 0.02 eV above r²SCAN's, whose gap is 0.44 eV with the supercell's settings. These values leave out spin–orbit coupling, which narrows the ground state's gap by 0.09 eV. The chemical potentials are bounded by the crystal's competing phases, calculated in our DFT code with r²SCAN at 0 K. Any lower form of its own formula is ignored. These energies put the crystal 8 meV per atom above its competing phases of other formulas, which is within the functional's error, so it is taken as level with them, which narrows the chemical potentials' range or fixes them.", "p-type limit: −0.65 eV, counted from the valence-band top into the gap, and so inside the band. Only with the Fermi level there would Sb on Cu (4+) cost nothing. This is with chemical potentials, counted from the elements at 0 K, of −2.80 eV for Y, 0.00 eV for Cu and 0.00 eV for Sb, in equilibrium with elemental Cu, solid YSb from the Materials Project and solid YCuSb₂ from the Materials Project.", "In that growth, with the Fermi level at the valence-band top, the formation energies, in the order in which the donors would pin it, are 2.59 eV for Sb on Cu (4+), 2.37 eV for Sb on Cu (3+, spin 1/2), 0.92 eV for interstitial Cu (+), 2.85 eV for the Sb vacancy (3+), 3.08 eV for interstitial Sb (3+), 2.12 eV for Cu on Sb (2+), 4.52 eV for interstitial Y (4+, spin 1/2), 2.33 eV for Sb on Cu (2+), 5.23 eV for Y on Sb (4+), 2.64 eV for the Sb vacancy (2+, spin 1/2), 2.92 eV for interstitial Sb (2+, spin 1/2), 4.78 eV for interstitial Y (3+, spin 1), 4.95 eV for Y on Sb (3+, spin 1/2), 4.70 eV for Y on Sb (2+, spin 1), 2.36 eV for Cu on Sb (+, spin 1/2), 5.11 eV for Y on Cu (2+), 2.58 eV for the Sb vacancy (+), 5.19 eV for interstitial Y (2+, spin 3/2), 2.71 eV for Sb on Cu (+, spin 1/2), 2.91 eV for interstitial Sb (+), 4.90 eV for Y on Sb (+, spin 1/2), 5.59 eV for Y on Cu (+, spin 1/2) and 5.90 eV for interstitial Y (+, spin 1). Where a defect costs more at a greater charge, by these energies it never takes that charge with the Fermi level in the gap. Sb on Cu (4+) has 4 Sb at 2.95 Å and 4 Y at 3.11 to 3.19 Å, where Cu had 4 Sb at 2.65 Å and 4 Y at 2.93 Å.", "n-type limit: −0.02 eV, counted from the conduction-band bottom into the gap, and so inside the band. Only with the Fermi level there would the Cu vacancy (−) cost nothing. By HSE06's edges that is too near the edge to tell whether n-type doping is hindered. This is in the same growth.", "In that growth, with the Fermi level at the conduction-band bottom, the formation energies, in the order in which the acceptors would pin it, are 0.02 eV for the Cu vacancy (−), 0.52 eV for the Y vacancy (3−), 1.23 eV for Cu on Y (2−), 1.65 eV for Sb on Y (2−), 2.34 eV for Cu on Sb (2−), 1.19 eV for Sb on Y (−, spin 1/2), 4.09 eV for the Sb vacancy (3−), 3.58 eV for the Sb vacancy (2−, spin 1/2), 2.28 eV for Cu on Sb (−, spin 1/2), 5.96 eV for Y on Sb (2−), 3.25 eV for the Sb vacancy (−), 4.15 eV for interstitial Sb (−) and 5.39 eV for Y on Sb (−, spin 1/2). Where a defect costs more at a greater charge, by these energies it never takes that charge with the Fermi level in the gap. Around the Cu vacancy (−), its 4 nearest Sb (at first 2.65 Å away) move by under 0.05 Å on average, and its 4 nearest Y (at first 2.93 Å away) move about 0.15 Å inwards.", "Sb on Y (2+), Sb on Y (+), Y on Sb (6+), Y on Sb (5+), Cu on Sb (4+) and Cu on Sb (3+) are left out, since each doesn't hold that charge here, and takes electrons from the valence band or from distant atoms. Interstitial Sb (3−), interstitial Sb (2−), Sb on Y (4−), Sb on Y (3−), Y on Sb (4−), Y on Sb (3−), Cu on Sb (4−) and Cu on Sb (3−) are left out, since each doesn't hold that charge here, and gives electrons to the conduction band or to distant atoms. Whether a defect holds a charge was tested only in PBEsol or r²SCAN, so a state that is left out might be held with the Fermi level between r²SCAN's band edge and HSE06's. The p-type limit lies beyond r²SCAN's own band edge, so such a state could pin the Fermi level sooner. A hole or an electron in a wide orbital that is made of a band's own states is taken to move with that band's edge from r²SCAN to HSE06. The formation energies above include that change, which is 0.35 eV for the Sb vacancy (3+), 0.18 eV for the Sb vacancy (2+, spin 1/2), 0.35 eV for interstitial Sb (3+), 0.18 eV for interstitial Sb (2+, spin 1/2), 0.02 eV for interstitial Y (+, spin 1), 0.35 eV for Sb on Cu (4+), 0.18 eV for Sb on Cu (3+, spin 1/2), 0.18 eV for Y on Sb (2+, spin 1), 0.70 eV for Y on Sb (4+), 0.53 eV for Y on Sb (3+, spin 1/2), 0.18 eV for Y on Sb (+, spin 1/2), 0.35 eV for Cu on Sb (2+), 0.35 eV for Cu on Sb (+, spin 1/2), 0.06 eV for the Sb vacancy (3−), 0.03 eV for the Sb vacancy (−), 0.03 eV for the Sb vacancy (2−, spin 1/2), 0.03 eV for interstitial Sb (−), 0.03 eV for Sb on Y (2−), 0.02 eV for Sb on Y (−, spin 1/2) and 0.03 eV for Y on Sb (2−).", "The remaining notes are on the crystal's structure and ground state.", "In r²SCAN, a gap as narrow as this crystal's is often half the real one, or less."]}, "run_times": {"this_property": ["Our DFT code, r²SCAN single point (20 atoms, 3×3×3 k-mesh): 8 s on 4 vCPUs (Intel Xeon 6975P-C).", "Our DFT code, HSE06 single point with band energies (20 atoms, 32 k-points, bands at 1 k-point): 2.5 min on 16 vCPUs (AMD EPYC).", "Our DFT code, r²SCAN single point with band energies (20 atoms, 4×4×4 k-mesh, bands at 4 k-points): 22 s on 4 vCPUs (AMD EPYC).", "Our DFT code, r²SCAN DFPT permittivity and Born charges with their ground state (20 atoms, 3×3×3 k-mesh): 4.9 min on 16 vCPUs (AMD EPYC).", "Our DFT code, r²SCAN DFPT Γ-point phonons with their ground state (20 atoms, 3×3×3 k-mesh): 21 min on 16 vCPUs (AMD EPYC).", "pydefect, finite-size charge corrections, 140 runs: 2 to 4 s each on 4 vCPUs, summing to 5.0 min.", "Its runs, timed or not, include those on the perfect crystal, and any on an element, but not those behind its hull of competing phases."]}}